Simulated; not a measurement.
{"formula": "TcSO6F", "space_group": "P2_1/c", "property": "band gap", "method": {"name": "HSE06, without phonons or spin–orbit coupling, but for the values that name the coupling", "program": "dft"}, "notes": ["HSE06's band edges were sought on its k-mesh, at points where the ground state's bands lie at or near their edges, and where its own levels pointed to a narrower gap. So a place that symmetry doesn't fix is usually taken from those bands, and is only rough.", "Coordinates of k are in the reciprocal axes of the conventional cell."], "values": {"band_gap_eV": 4.37, "gap_type": "indirect", "valence_top_at": "near k = (0.19, 0, 0.41)", "conduction_bottom_at": "zone-boundary point k = (0.5, 0.5, 0)", "least_direct_gap_eV": 4.43, "least_direct_gap_at": "near k = (0.23, 0.04, 0.28)", "band_gap_with_spin_orbit_eV": 4.36}, "structure": {"cell": {"a": 6.812, "b": 7.949, "c": 8.811, "beta": 97.99}, "sites": [["Tc", "4e", 0.2358, 0.1567, 0.1562], ["S", "4e", 0.4023, 0.7315, 0.5634], ["O", "4e", 0.0615, 0.1026, 0.2633], ["O", "4e", 0.1392, 0.1177, 0.974], ["O", "4e", 0.2531, 0.1337, 0.6681], ["O", "4e", 0.3377, 0.6129, 0.6713], ["O", "4e", 0.4626, 0.141, 0.3647], ["O", "4e", 0.4611, 0.6564, 0.427], ["F", "4e", 0.2148, 0.668, 0.0014]], "relaxed_in": "r²SCAN+rVV10", "starting_structure": "a calculated one from the Materials Project"}, "ground_state": {"method": "r²SCAN+rVV10", "program": "dft", "energy_above_hull_meV_per_atom": 0, "band_gap_eV": 3.27, "magnetic_order": "none"}, "notes_on_the_results": {"notes": ["The gap with spin–orbit coupling is HSE06's, less the 0.01 eV that the coupling takes from the gap in r²SCAN on this structure."], "on_the_method": {"known_error": "In our tests on 35 oxides of early transition metals to which it gave over 4 eV, HSE06's gap was always wider than the measured one, mostly an edge of absorption, by 1.0 eV on average."}}, "run_times": {"this_property": ["HSE06 single point with band energies (36 atoms, 12 k-points, bands at 8 k-points): 47 s on 16 vCPUs (AMD EPYC).", "r²SCAN single point (36 atoms, 24 k-points): 28 s on 4 vCPUs (AMD EPYC).", "r²SCAN single point (36 atoms, 90 k-points): 22 s on 16 vCPUs (AMD EPYC).", "r²SCAN single point with band energies, 2 runs (36 atoms, 24 k-points): 12 s (bands at 26 k-points) and 21 s (bands at 75 k-points) on 16 vCPUs (AMD EPYC).", "r²SCAN+SOC single point with band energies (36 atoms, 24 k-points, with a search for the band edges over many further k-points): 34 s on 16 vCPUs (AMD EPYC).", "Together these used 38 vCPU-minutes.", "Of these, the runs added for a study of the band edges with spin–orbit coupling (methods run: r²SCAN, r²SCAN+SOC) used 26 vCPU-minutes.", "A calculation may also rest on runs that weren't added for it."]}}